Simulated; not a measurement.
{"series": "Rh(CH2CHCHCH2)(Cp)* → Rh(CH2CHCCH2)(Cp)* + H* (Cp is cyclopentadienyl, C5H5) on Rh(211)", "what_changes": "the layer that covers the face", "about": "These values are gathered from the members' own records, and the series may have further members that aren't given here. A pair of members is compared in the methods that have both. The methods disagree on it if two put it in opposite orders, each by more than any stated margin, and it's otherwise too close to tell if one is within that margin. Signs are counted likewise. A percentage is null where the mean size is within the margin. Agreement between methods doesn't show that they're right.", "quantities": [{"quantity": "the top above the free molecule, in eV", "methods_and_checks": ["Plane-wave PAW DFT. rev-vdW-DF2 made the structures and vibrations, from starts that learned potentials proposed, and r²SCAN+rVV10, optB88-vdW and RPBE are single points on those structures. optB88-vdW is close kin to rev-vdW-DF2, so their agreement shows little. RPBE has no dispersion, so it binds large fragments too weakly, to the slab and to each other. A star marks what is adsorbed. Energies are electronic, with no zero-point energy unless they say so. PET-MAD ran with D3 dispersion. A covered cell keeps its whole layer, and no barrier to getting through that is counted. Against 15 barriers of small molecules on Ru, Rh, Ir and NiAl, derived from measurements (three are those of functionals that match molecular beams, one of them RPBE), the mean absolute error was 0.41 eV (46% of the mean size) in rev-vdW-DF2, 0.50 (55%) in r²SCAN+rVV10, 0.35 (39%) in optB88-vdW and 0.16 (18%) in RPBE. On average rev-vdW-DF2 put the 7 from the gas 0.56 eV (77%) too low, the 5 splittings on the surface 0.29 eV (31%) too low and the 3 recombinations 0.28 eV (22%) too high. In rev-vdW-DF2, 29 differences between them of over 0.2 eV (0.87 on average) were 58% off, and 86% had the right sign. So rev-vdW-DF2 missed our pass mark (0.2 eV and 25%, with differences under 50% off and 85% right in sign). RPBE met it. Trends between faces are barely tested. No measured case had a halogen, a precursor or a large ligand, or was on Mo or a silicide. That check is of clean faces. Among spectators only two values were checked, water's binding among O on Ru and CO's barrier to burning among O on Rh (with 0.44 of a layer, against the measured 0.5), and the mean absolute error was 0.18 eV (20% of the mean size) in rev-vdW-DF2, 0.33 (37%) in r²SCAN+rVV10, 0.18 (21%) in optB88-vdW and 0.27 (30%) in RPBE. These are too few for a pass."], "members": [{"member": "none", "r²SCAN+rVV10": -3.38, "optB88-vdW": -2.66, "RPBE": -0.08}, {"member": "(Cp)*, 3 in the cell, or 1.7 a nm² (Cp is cyclopentadienyl, C5H5)", "note": "Its own record lists doubts. ", "rev-vdW-DF2": -2.12, "r²SCAN+rVV10": -2.71, "optB88-vdW": -1.91, "RPBE": 1.53}, {"member": "CO*, 13 in the cell, or 7.3 a nm²", "rev-vdW-DF2": -2.29, "r²SCAN+rVV10": -2.76, "optB88-vdW": -2.28, "RPBE": 0.77}, {"member": "NH*, 14 in the cell, or 7.9 a nm²", "rev-vdW-DF2": -0.22, "r²SCAN+rVV10": -0.82, "optB88-vdW": -0.27, "RPBE": 2.7}, {"member": "O*, 14 in the cell, or 7.9 a nm²", "note": "Its own record lists doubts. ", "rev-vdW-DF2": -0.87, "r²SCAN+rVV10": -1.36, "optB88-vdW": -0.99, "RPBE": 1.43}, {"member": "H*, 20 in the cell, or 11.2 a nm²", "rev-vdW-DF2": -2.28, "r²SCAN+rVV10": -2.93, "optB88-vdW": -2.09, "RPBE": 0.6}]}]}